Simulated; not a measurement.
{"formula": "SrTiAsO", "space_group": "P6_3mc", "property": "magnetic ground state among collinear orders", "method": {"name": "r²SCAN", "program": "dft", "known_error": "On metals with no moment on V to Ni or in an f shell in our tests, it told rightly whether a magnet has a net moment or is an antiferromagnet in 4 of 7, gave moments to 7 of 18 that have no magnetic order, and made weak magnets' moments several times too large. Its competing phases and elements may have used any of our builds. Put on one zero, their energies agreed within 0.13 meV per atom in nine of ten, but about one magnetic run in fifty ended in another state."}, "notes": ["The moments are spins alone, and a site's is that within a sphere whose radius is about 0.4 of its atom's shortest bond.", "The polarisation is averaged over about 0.1 eV.", "r²SCAN can give a metal moments that are too large, or that the real one lacks, and can choose the wrong order."], "caution": "Some of these results are doubtful; see the notes after them.", "structure": {"cell": {"a": 4.147, "c": 11.544}, "sites": [["Sr", "2b", "1/3", "2/3", 0], ["Ti", "2a", 0, 0, 0.2307], ["As", "2b", "1/3", "2/3", 0.3079], ["O", "2a", 0, 0, 0.0751]], "relaxed_in": "r²SCAN", "starting_structure": "a calculated one from the Alexandria database"}, "values": {"magnetic_order": "ferromagnetic", "kind_of_order_is_decided_in_this_method": false, "net_moment_μB_per_formula_unit": 1.0, "magnetisation_T": 0.14, "site_moments_μB": {"Ti": 0.52, "As": -0.03}, "spin_polarisation_at_fermi_level_percent": 96, "whole_band_gap_of_the_insulating_spin_eV": 2.59, "list_of_orders": [{"order": "parallel spins", "energy_meV_per_magnetic_atom": 0}, {"order": "spins opposed in none of the Ti–Ti pairs at 4.13 Å, half at 5.79 Å and none at 7.15 Å", "energy_meV_per_magnetic_atom": 1.2}, {"order": "spins opposed in 1/3 of the Ti–Ti pairs at 4.13 Å, none at 5.79 Å and 2/3 at 7.15 Å", "energy_meV_per_magnetic_atom": 1.4}, {"order": "spins opposed in none of the Ti–Ti pairs at 4.13 Å, all at 5.79 Å and none at 7.15 Å", "energy_meV_per_magnetic_atom": 3.0}]}, "ground_state": {"method": "r²SCAN", "program": "dft", "energy_above_hull_meV_per_atom": 110}, "notes_on_the_results": {"notes": ["By their coarse meshes of k-points, the list's energies can be several meV off.", "The magnetic order is undecided, since the lowest states are too close to rank with confidence. One of them has opposed spins and no net moment, and the values are for another.", "This is the lowest state found from ten collinear starts. The list's distances and energies, per Ti, are from rougher runs with fewer k-points, on the structure to which parallel spins first relaxed. With the two compared states relaxed and with the full k-points, the best other state of short period (spins opposed in none of the pairs at 4.13 Å, all at 5.79 Å and none at 7.15 Å) lies 1.4 meV per Ti higher. An order that turns over less often, as with two layers up and two down, or unevenly, as with one spin in four, lies closer to parallel spins, at +1.2 meV per Ti in the rougher runs, but isn't counted as the best other state. The list leaves out further states, from +14.5 up.", "Parallel spins gain 13.8 meV per Ti by a distortion that changes the crystal's symmetry, to which an opposed order led, and the comparison allows for that.", "A distortion to a lower symmetry shifts atoms by up to 0.01 Å, which is averaged out in the structure that is given.", "It is a half-metal, with its gap in the minority spin.", "The ground state's bands, in r²SCAN, touch or overlap only slightly, and that functional can close a real gap."]}}